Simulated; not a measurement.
{"formula": "Sr2WN3", "space_group": "C2/c", "property": "orbital make-up of the electronic states", "method": {"name": "r²SCAN, with Löwdin's projections of the states", "program": "our DFT code", "known_error": "In our tests on 61 crystals, our DFT code and VASP agreed within 0.05 eV on a centre and 1 point on a share nine times in ten, but another choice of orbitals often changes a share by 10 to 60% of itself, and typically moves a centre by 0.1 eV, or by 0.3 for an early metal's d and 0.7 for a metal's p."}, "notes": ["Our DFT code projects the states on free atoms' orbitals, made orthogonal by Löwdin's method, and our own script averages over energy, so counts and shares are approximate.", "A shell's centre is the mean energy of the middle 80% of its filled states, over all its element's atoms, and its marks are the means around their 10% and 90% points. Its count includes its share of the bonds, so a formally empty shell has one too.", "What a shell has below the lowest energy that is counted, as in the 2s bands of N, O and F, is left out, so its count can be short.", "Energies are from the Fermi level, and states are counted down to −12 eV. A shell may have gaps between its marks, so its centre is a mean and needn't be a level. Weight in a distant band can pull a mark far out, and the centre too.", "Densities of states are of both spins, and are converged to about 5%, except beside narrow peaks and in dips. Those at the Fermi level are averaged over about 0.1 eV, so beside a steep edge they take in its tail.", "The rest of the states lies in shells that aren't named, such as most elements' outer s, or in no orbital, as between the atoms. Most metals' empty p shells aren't projected on, so their neighbours' counts and shares take in part of that weight.", "The empty d shell of Sr is projected on for the shares, and not for the counts.", "The d shell of Sr is wide enough to take in part of the neighbours' states, so its weight at the Fermi level can be too high.", "These states are calculated without spin–orbit coupling, which would split W 5d."], "values": {"filled_shells": {"W 5d": {"electrons_per_atom": 3.8, "centre_eV": -4.9, "lower_mark_eV": -6.3, "upper_mark_eV": -1.8}, "N 2p": {"electrons_per_atom": 4.4, "centre_eV": -3.95, "lower_mark_eV": -6.0, "upper_mark_eV": -2.3}}, "states_at_the_fermi_level_per_eV_per_atom": 0.25, "mean_states_per_eV_per_atom_in_ranges_from_the_fermi_level": {"−1.5 to 0 eV": 0.11, "−0.3 to 0 eV": 0.44, "0 to 0.3 eV": 0.23, "0 to 1.5 eV": 0.28}, "shares_at_the_fermi_level_percent": {"W 5d": 36, "N 2p": 31, "Sr 4d": 22, "the rest": 11}, "states_at_the_fermi_level_per_eV_per_atom_of_its_element": {"Sr 4d": 0.16, "W 5d": 0.53, "N 2p": 0.15}}, "structure": {"cell": {"a": 5.6, "b": 11.315, "c": 12.586, "beta": 94.86}, "sites": [["Sr", "8f", 0.2252, 0.2019, 0.3542], ["Sr", "8f", 0.2369, 0.1128, 0.9275], ["W", "8f", 0.2175, 0.501, 0.3286], ["N", "4e", 0, 0.3808, 0.25], ["N", "4e", 0, 0.9934, 0.25], ["N", "8f", 0.2017, 0.3384, 0.8697], ["N", "8f", 0.2503, 0.0849, 0.5461]], "relaxed_in": "r²SCAN", "starting_structure": "a calculated one from the Alexandria database"}, "ground_state": {"method": "r²SCAN", "program": "our DFT code", "energy_above_hull_meV_per_atom": 78, "magnetic_order": "none"}, "notes_on_the_results": {"notes": ["Within 1.5 eV of the Fermi level the density of states, per eV and atom and averaged over about 0.1 eV, is highest (0.54) at +1.15 eV. Unaveraged, it is under 0.002, as in a gap or a very light band, from about −1.98 to −0.47 eV.", "The remaining notes are on the crystal's structure and ground state.", "Another structure of this formula, one built by analogy with a form of Sr₂CrN₃, in space group P-1, lies 46 meV per atom below the crystal."]}, "run_times": {"this_property": ["Our DFT code, r²SCAN single point with density of states, 2 runs (24 atoms, 147 k-points, 1,014-point k-mesh for the density of states): 58 to 60 s each on 16 vCPUs (AMD EPYC).", "Of these, the runs added for the analysis of the shells (methods run: r²SCAN) used 16 vCPU-minutes.", "Of these, the runs added for the analysis of the Fermi level (methods run: r²SCAN) used 15 vCPU-minutes.", "A calculation may also rest on runs that weren't added for it."]}}